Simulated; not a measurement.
{"formula": "Na2SrMnBr8", "space_group": "P2/m", "property": "magnetic ordering temperature, exchange couplings and magnons", "method": {"name": "r²SCAN+U+rVV10 (U = 1.7 eV on Mn) fit to collinear orders' energies, with a classical Monte Carlo", "program": "The DFT code and UppASD 6.0.2", "known_error": "On oxides and fluorides with a U it was mostly too low, and came within a quarter of the measured ordering temperature for 7 of 9 in our first test but only 1 of 11 in a second, where it gave 0.1 to 2 times the measured one, and it was far too high for a ferromagnetic iodide."}, "notes": ["These values belong to the calculated collinear order, which may well not be the real one, and another order would have others.", "The couplings are from the energies of collinear orders, with the relaxed crystal held. 14 runs were made, in cells of up to 24 atoms. The k-meshes have 30 to 36 points.", "The Curie–Weiss temperature is much rougher than an ordering temperature, and can have the wrong sign where couplings compete.", "With the same couplings, quantum spins S would have mean-field and Curie–Weiss temperatures (S + 1)/S times as large as these classical ones.", "With a U the couplings and magnons may still be too strong. Classical spins order too low, which can hide that in the temperature.", "The remaining notes are on the crystal's structure and ground state.", "In our tests on five chlorides and bromides, the gap in r²SCAN with a U was up to 1.5 eV too narrow.", "r²SCAN+U+rVV10 can choose the wrong magnetic order, or give one to a crystal that really has none."], "caution": "Some of these results are doubtful; see the notes after them.", "values": {"curie_temperature_K": null}, "structure": {"cell": {"a": 6.164, "b": 8.56, "c": 7.05, "beta": 108.24}, "sites": [["Na", "2i", 0, 0.2505, 0], ["Sr", "1c", 0, 0, 0.5], ["Mn", "1f", 0, 0.5, 0.5], ["Br", "2m", 0.2847, 0, 0.2182], ["Br", "2n", 0.2322, 0.5, 0.2736], ["Br", "4o", 0.2551, 0.293, 0.7122]], "relaxed_in": "r²SCAN+U+rVV10 (U = 1.7 eV on Mn)", "starting_structure": "a calculated one from the Alexandria database"}, "ground_state": {"method": "r²SCAN+U+rVV10", "program": "dft", "energy_above_hull_meV_per_atom": 109, "magnetic_order": "ferromagnetic", "kind_of_order_is_decided_in_this_method": false}, "notes_on_the_results": {"notes": ["The fit is too poor for any of the figures below to be given as a value. Such a misfit comes from couplings of more than two spins, from orbitals that are filled differently in different orders, or from longer couplings than could be fitted.", "They are fitted to E = −Σ J e·e over pairs of unit vectors, so a positive J favours parallel spins. There are 4 couplings, out to 8.6 Å, which take in those of longer bonds. Of the couplings, 2 are too small to tell from none, and taken as none. The fit misses the energies by 0.51 meV per spin, where those energies span 5.8 meV per spin. The spins are Mn 3.0 μB, by the orders' net moments.", "The chief couplings in meV, each with the first atom's number of such neighbours: Mn–Mn +2.35 (2 at 6.16 Å), +0.51 (2 at 8.56 Å).", "All of one atom's couplings add up to: Mn +5.72 meV.", "In the model this order is stable against every small turn, so no spiral, canting or other order lies lower.", "In a classical Monte Carlo (UppASD) it orders at 7.6 K, against 22 K in mean field. In one direction its order has next to no stiffness, since its layers or chains are hardly coupled or since couplings cancel, and a lone layer or chain of such spins never quite orders. So the Monte Carlo's figure is only an estimate: the temperature at which the order spreads across the finite sample that was simulated, or across one of its layers. Whether and where the real crystal orders would depend on its anisotropy and on quantum fluctuations, which are left out. The Curie–Weiss temperature is +22 K for these classical spins.", "Magnons, by UppASD's linear spin-wave theory without anisotropy: their band is 7.6 meV wide, and some spins twist almost freely, at least in one direction, so no stiffness is given for the long waves.", "The remaining notes are on the crystal's structure and ground state.", "The magnetic order is undecided, since the lowest states are too close to rank with confidence.", "The gap depends on the order: in r²SCAN+U+rVV10 and on the same k-points, another state, with opposed spins and no net moment, has a gap that is 0.12 eV wider."]}, "run_times": {"this_property": ["r²SCAN+U+rVV10 single point, 14 runs (24 atoms, spin-polarised): from 9 s (36 k-points) to 64 s (30 k-points) on 16 vCPUs, summing to 5.5 min.", "UppASD, classical Heisenberg Monte Carlo temperature scan with the model's ground state and spin waves (1 spin and 2 couplings per cell, supercells of some thousands of spins): 20 s on 16 vCPUs (AMD EPYC).", "Together these used 94 vCPU-minutes."]}}